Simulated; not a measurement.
{"formula": "Au8Al2Bi", "space_group": "C2/m", "property": "Bader charges", "method": {"name": "r²SCAN, with Bader's analysis of the density", "program": "our DFT code", "known_error": "In our tests on over 100 crystals, our DFT code's and VASP's mean charges of an element differed by 0.01 e in the median, and by about 0.3 e at most, in perchlorates, where our DFT code's match a calculation with all the electrons."}, "notes": ["Sites are numbered by element in the order of the structure's list, and are given only where an element's atoms differ by 0.05 e or more.", "A Bader charge is not an oxidation state: in a salt it's usually smaller, and in an alloy it also counts how the atoms share the space.", "Our own script averages the atoms' charges, and gives any maximum of the density on a bond between two like atoms of a non-metal or metalloid to those atoms.", "Electrons between the atoms, as in an electride, count as an atom's unless the density has a maximum there.", "The values leave out spin–orbit coupling."], "structure": {"cell": {"a": 16.79, "b": 3.769, "c": 6.734, "beta": 107.44}, "sites": [["Au", "4i", 0.0987, 0, 0.455], ["Au", "4i", 0.18, 0, 0.9393], ["Au", "4i", 0.3229, 0, 0.7347], ["Au", "4i", 0.4468, 0, 0.286], ["Al", "4i", 0.2923, 0, 0.3297], ["Bi", "2a", 0, 0, 0]], "relaxed_in": "r²SCAN", "starting_structure": "a calculated one from the Alexandria database"}, "values": {"mean_charges_e": {"Au": -0.58, "Al": 2.0, "Bi": 0.62}, "charges_of_unlike_sites_e": {"Au1": -0.44, "Au2": -0.57, "Au3": -0.91, "Au4": -0.39}, "mean_basin_volumes_Å3": {"Au": 21.0, "Al": 6.2, "Bi": 22.8}}, "ground_state": {"method": "r²SCAN", "program": "our DFT code", "energy_above_hull_meV_per_atom": 52, "magnetic_order": "none"}, "run_times": {"this_property": ["Our DFT code, r²SCAN single point with Bader charges (11 atoms, 450 k-points): 18 s on 16 vCPUs (AMD EPYC)."]}}